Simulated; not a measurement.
{"formula": "AgMnSeF2", "space_group": "P4/mmm", "property": "magnetic ordering temperature, exchange couplings and magnons", "method": {"name": "r²SCAN linear response, with a classical Monte Carlo", "program": "The DFT code and UppASD 6.0.2"}, "notes": ["The spins are turned slightly, with all the electrons free to relax, and the energy is mapped on E = −Σ J e·e over pairs of unit vectors, so a positive J favours parallel spins.", "The Curie–Weiss temperature is much rougher than an ordering temperature, and can have the wrong sign where couplings compete.", "A coupling's neighbours are the number of such pairs that an atom of its first site has, on average.", "The remaining notes are on the crystal's structure and ground state.", "Without a U, r²SCAN can turn an insulating oxide or halide with moments into a metal.", "r²SCAN can give a metal moments that are too large, or that the real one lacks, and can choose the wrong order."], "caution": "Some of these results are doubtful; see the notes after them.", "structure": {"cell": {"a": 3.875, "c": 5.474}, "sites": [["Ag", "1a", 0, 0, 0], ["Mn", "1d", 0.5, 0.5, 0.5], ["Se", "1c", 0.5, 0.5, 0], ["F", "2e", 0, 0.5, 0.5]], "relaxed_in": "r²SCAN", "starting_structure": "a calculated one from the Alexandria database"}, "values": {"curie_temperature_K": 380, "mean_field_temperature_K": 575, "curie_weiss_temperature_K": 575, "model_keeps_the_order": true, "magnon_bandwidth_meV": 139, "spin_wave_stiffness_meV_Å2": 129, "exchange_stiffness_pJ_per_m": 2.8, "mean_spins_with_what_they_induce_μB": {"Mn": 4.39}, "chief_couplings": [{"pair": "Mn–Mn", "distance_Å": 3.88, "neighbours": 4, "J_meV": 29.6}, {"pair": "Mn–Mn", "distance_Å": 5.48, "neighbours": 2, "J_meV": 17.9}, {"pair": "Mn–Mn", "distance_Å": 5.48, "neighbours": 4, "J_meV": 0.2}, {"pair": "Mn–Mn", "distance_Å": 6.71, "neighbours": 8, "J_meV": 0.9}, {"pair": "Mn–Mn", "distance_Å": 7.75, "neighbours": 4, "J_meV": -1.3}, {"pair": "Mn–Mn", "distance_Å": 7.75, "neighbours": 8, "J_meV": 0.1}, {"pair": "Mn–Mn", "distance_Å": 10.96, "neighbours": 2, "J_meV": -4.1}, {"pair": "Mn–Mn", "distance_Å": 10.96, "neighbours": 4, "J_meV": 0.0}]}, "ground_state": {"method": "r²SCAN", "program": "dft", "energy_above_hull_meV_per_atom": 95, "magnetic_order": "ferromagnetic"}, "notes_on_the_results": {"notes": ["An oxide or a halide without a gap is often a false metal, whose couplings can be far from the real crystal's.", "In this calculation it is a metal. The moment on F (0.11 μB) counts as induced, and not as a spin. Induced moments are by Hirshfeld's partitioning.", "All of one atom's couplings add up to: Mn +149 meV. The model fades them out between 12 and 24 Å, and each sum is of the faded ones, though the chief couplings are given whole.", "In the model this order is stable against every small turn, so no spiral, canting or other order lies lower.", "The magnons are from linear spin-wave theory without anisotropy. Their stiffness is the geometric mean of three principal values that run from 68 to 180 meV Å². The higher magnons would be broadened by the electrons' spin flips.", "The response is on a k-mesh of 1,521 points, with a smearing of 0.1 eV.", "A metal's distant couplings converge slowly. In our test on 142 metals of up to 16 atoms, by the force theorem, a k-mesh 1.5 times as fine, with the couplings faded out by 36 Å, changed the mean-field temperature by a median 1%. It changed those stiffnesses and magnon speeds that we would give as values by a median 3%, and one in ten by over 14%, and it reversed the order's stability against small turns in 9 of the metals."]}, "run_times": {"this_property": ["r²SCAN single point (5 atoms, 245 k-points, spin-polarised, light settings): 6 s on 4 vCPUs (AMD EPYC).", "r²SCAN single point with exchange couplings (5 atoms, 1,521 k-points, spin-polarised): 3.4 min on 4 vCPUs (Intel Xeon).", "UppASD, classical Heisenberg Monte Carlo temperature scan with the model's ground state and spin waves (1 spin and 360 couplings per cell, supercells of some thousands of spins): 5.0 min on 2 vCPUs (AMD EPYC).", "Together these used 24 vCPU-minutes."]}}